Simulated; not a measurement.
{"formula": "CdV2O6", "space_group": "C2/m", "property": "relaxed structure and formation energy", "method": {"name": "r²SCAN", "program": "dft", "known_error": "On oxides and halides in our tests, it missed measured formation enthalpies by 0.07 eV per atom and volumes by 1% on average. Its competing phases and elements may have used any of our builds. Put on one zero, their energies agreed within 0.13 meV per atom in nine of ten, but about one magnetic run in fifty ended in another state."}, "notes": ["A learned potential took the relaxation's first steps, and DFT finished it. No distortion of lower symmetry was looked for, except any that an order of spins or orbitals brings, so the crystal may be unstable against one.", "The hull is built from a list of measured and predicted phases of these elements, in the same method. Most of those were relaxed by a learned potential and then loosely by DFT, which in a few left the potential's cell as it was.", "In our tests the cohesive energies of 22 transition metals missed by 0.4 eV per atom on average, and a compound carries its elements' errors in proportion.", "A label such as O1 counts that element's sites, in the structure's order.", "The formation energy is relative to hcp Cd, bcc V and O₂ molecules.", "In our tests on thirteen oxides of pentavalent V, the gap in r²SCAN was from 13% narrower than the measured one to 30% wider, and more often wider."], "values": {"formation_energy_eV_per_atom": -2.302, "energy_above_hull_meV_per_atom": 0, "cohesive_energy_eV_per_atom": 5.35, "band_gap_eV": 2.57, "gap_is_direct": false, "least_direct_gap_eV": 2.62, "density_g_per_cm3": 4.8, "volume_Å3_per_atom": 11.92, "magnetic_order": "none", "dimensions_of_bonding": 3, "is_polar": false, "nearest_neighbours_Å": {"V–O": 1.67, "Cd–O": 2.23}, "neighbours": {"Cd": "6 O (2 at 2.23 and 4 at 2.30 Å) [CdO₆ octahedron, angles 80 to 100°]", "V": "5 O (4 at 1.67 to 1.86 and 1 at 2.12 Å) [distorted VO₅ square pyramid; 1 more O at 2.45 Å]", "O1": "1 V at 1.67 Å and 1 Cd at 2.23 Å (V–O–Cd 132°)", "O2": "3 V (2 at 1.86 and 1 at 2.12 Å, the nearest two 145° apart)", "O3": "1 V at 1.68 Å and 2 Cd at 2.30 Å"}, "shortest_distances_of_other_pairs_Å": {"V–V": 3.19, "Cd–V": 3.53, "Cd–Cd": 3.54}, "lowest_mixture_of_other_formulas": [{"formula": "Cd2V2O7", "space_group": "C2/m", "share_of_atoms": 0.611, "formation_energy_eV_per_atom": -2.172, "structure_is_from": "the Materials Project"}, {"formula": "V2O5", "space_group": "P4/n", "share_of_atoms": 0.389, "formation_energy_eV_per_atom": -2.478, "structure_is_from": "our own calculations"}], "energy_above_that_mixture_meV_per_atom": -11}, "measured": ["Measured at an unlisted temperature: a = 9.359 Å, b = 3.568 Å, c = 6.980 Å and β = 112.00° (Bulletin de la Societe Chimique de France, page 736, 1969; COD 1527174). The relaxed volume is 0.7% smaller. In the measured cell, the relaxed fractional coordinates put every atom within 0.04 Å of its measured place.", "Measured: density 4280 kg/m³.", "Measured: volume 12.01 Å³/atom (diffraction)."], "structure": {"cell": {"a": 9.403, "b": 3.538, "c": 6.979, "beta": 112.48}, "sites": [["Cd", "2a", 0, 0, 0], ["V", "4i", 0.1863, 0, 0.6398], ["O", "4i", 0.0298, 0, 0.6976], ["O", "4i", 0.3051, 0, 0.4361], ["O", "4i", 0.3338, 0, 0.8706]], "relaxed_in": "r²SCAN", "before_relaxation": {"source": "a measured one from the Crystallography Open Database", "space_group": "C2/m", "cell": {"a": 9.359, "b": 3.568, "c": 6.98, "beta": 112}, "sites": [["Cd", "2a", 0, 0, 0], ["V", "4i", 0.188, 0, 0.6397], ["O", "4i", 0.027, 0, 0.6976], ["O", "4i", 0.306, 0, 0.4377], ["O", "4i", 0.331, 0, 0.8735]]}}, "notes_on_the_results": {"notes": ["Through its 6 O, Cd shares edges with 2 Cd, and corners with 6 V. Through its 5 O, V shares edges with 2 V, and corners with 3 Cd and 2 V (V–O–V 145°).", "The V₂O₅ in the mixture lies 12 meV per atom below a measured form, which is in space group Pmmn (COD 2020756).", "Another structure of this formula, one from the Materials Project in space group C2/m too, lies 1 meV per atom below the crystal, which counts as a tie, and its volume is about 14% larger.", "The relaxed crystal is itself among the listed phases, one from the Materials Project, and the Materials Project or the COD lists a sample in its space group.", "No moments survive from a start with parallel spins.", "The band gap is indirect, from the zone-boundary point k = (0.5, 0.5, −0.5) to a point near k = (0.51, 0.36, −0.54). At their nearest, the two edges' k-points lie 0.26 Å⁻¹ apart. The least direct gap lies at a point near k = (0.52, 0.38, −0.52). Here k is in the reciprocal axes of the conventional cell."]}, "run_times": {"relaxation_and_ground_state": ["r²SCAN single point, 2 runs (9 atoms): 6 s (100 k-points, spin-polarised) and 9 s (450 k-points) on 4 vCPUs (AMD EPYC).", "r²SCAN relaxation (9 atoms, 100 k-points, 9 steps): 13 s on 4 vCPUs (Intel Xeon 6975P-C).", "r²SCAN single point with band energies, 3 runs (9 atoms, 100 k-points): from 7 s (bands at 23 k-points) to 13 s (bands at 156 k-points) on 4 vCPUs (AMD EPYC), summing to 29 s.", "Together these used 3.8 vCPU-minutes."]}}